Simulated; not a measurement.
{"formula": "Si0.627Ge0.373", "space_group": "Fd-3m", "property": "random alloy", "of": {"alloy": "Si1-xGex", "x": 0.373}, "method": {"name": "r²SCAN on a special quasirandom cell of 110 atoms, at 0 K and without the entropy of mixing; the gap is HSE06's without spin–orbit coupling, self-consistent on one k-point, plus what a dense mesh adds in the end members, and with degenerate band edges averaged", "program": "The DFT code, and icet 4.0 for the arrangement", "known_error": "In our tests on 14 alloys of tetrahedral semiconductors, the gap (with spin–orbit coupling, where that was calculated) was on average 0.2 eV narrower than the measured one (mostly at low temperature); outside the nitrides the bowing was on average 0.1 eV off, and usually too small; and six alloys' interaction parameters lay on average 0.03 eV from those fitted to phase diagrams, usually above."}, "notes": ["The distances are means over each shared site's 4 nearest atoms.", "The formation energy is relative to diamond Si and diamond Ge.", "Our list of phases has no other structure of this formula, so none was compared.", "Coordinates of k are in the reciprocal axes of the conventional cell."], "values": {"band_gap_eV": 1.08, "band_gap_with_spin_orbit_eV": 1.03, "gap_type": "indirect", "valence_top_at": "Γ", "conduction_bottom_at": "near k = (0.86, 0, 0)", "bowing_at_this_x_eV": 0.16, "end_members_gaps_in_this_structure_eV": {"Si": 1.14, "Ge": 0.77}, "mixing_energy_meV_per_atom": 8.5, "interaction_parameter_eV_per_shared_site": 0.036, "formation_energy_eV_per_atom": 0.008, "density_g_per_cm3": 3.53, "volume_Å3_per_atom": 21.03, "volume_above_vegards_law_percent": -0.5, "mean_nearest_neighbour_distances_Å": {"Si–Si": 2.36, "Si–Ge": 2.4, "Ge–Ge": 2.44}}, "structure": {"origin_choice": 2, "cell": {"a": 5.521}, "sites": [[{"Si": 0.627, "Ge": 0.373}, "8a", 0.125, 0.125, 0.125]], "relaxed_in": "r²SCAN", "starting_structure": "one between the relaxed Si and Ge, both begun in the structure of Si, which is a measured one from the Crystallography Open Database"}, "ground_state": {"method": "r²SCAN", "program": "dft", "energy_above_hull_meV_per_atom": 8}, "notes_on_the_results": {"notes": ["The gap with spin–orbit coupling is HSE06's, less the 0.05 eV that the coupling takes from r²SCAN's gap in this cell.", "The bowing is of the gap from Γ to near k = (0.86, 0, 0), which is 1.14 eV in Si and 1.07 in Ge.", "The structure is the supercell's average, in Si's symmetry, and the atoms lie up to 0.08 Å from its sites. A learned potential took the relaxation's first steps, and DFT finished it."]}, "run_times": {"this_property": ["r²SCAN single point, 6 runs (2 atoms): from 1 s (6×6×6 k-mesh, spin-polarised) to 4 s (440 k-points) on 4 vCPUs, summing to 14 s.", "r²SCAN relaxation, 2 runs (2 atoms): 2 s (432 k-points, 3 steps) and 4 s (7×7×7 k-mesh, 4 steps) on 4 vCPUs (Intel Xeon).", "r²SCAN relaxation (110 atoms, 2×2×2 k-mesh, 4 steps): 9.4 min on 16 vCPUs (Intel Xeon).", "r²SCAN single point with band energies, 7 runs (2 atoms): from 1 s (8×8×8 k-mesh, bands at 109 k-points) to 3 s (55 k-points, bands at 3 k-points) on 4 vCPUs, summing to 14 s.", "r²SCAN single point with band energies (110 atoms, 1 k-point, bands at 4 k-points): 2.9 min on 16 vCPUs (Intel Xeon).", "The learned potential PET-MAD, relaxations of the shaken end members, with the choice of their supercell (110 atoms): 42 s on 4 vCPUs (Intel Xeon).", "HSE06 single point with band energies, 4 runs (2 atoms, bands at 3 k-points): from 6 s (7×7×7 k-mesh) to 45 s (55 k-points) on 16 vCPUs, summing to 95 s.", "icet and the learned potential PET-MAD, search for a special quasirandom structure, and its relaxation to start DFT from (110 atoms): 56 s on 4 vCPUs (AMD EPYC).", "r²SCAN+SOC single point with band energies, 2 runs (2 atoms, 55 k-points, bands at 3 k-points): 5 to 9 s each on 4 vCPUs.", "r²SCAN+SOC single point with band energies (110 atoms, 1 k-point, bands at 2 k-points): 71 min on 16 vCPUs (Intel Xeon).", "HSE06 single point with unfolded bands (110 atoms, 1 k-point, bands at 2 k-points): 35 min on 16 vCPUs (Intel Xeon).", "Together these used 32 vCPU-hours.", "Its runs, timed or not, include those on its pure end members."]}}